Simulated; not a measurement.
{"formula": "EuGa2Al2", "space_group": "I4/mmm", "property": "Mössbauer parameters", "of": {"nucleus": "151Eu"}, "method": {"name": "r²SCAN", "program": "dft", "known_error": "In our tests its isomer shifts missed 26 measured ones by 1.3 mm/s on average, of a range of 14."}, "notes": ["The parameters are for atoms at rest. Velocities are for the γ ray of 21.54 keV. The coupling is eQVzz, for the ground level's tabulated quadrupole moment Q of +903 mb (Stone, IAEA, INDC(NDS)-0833, 2021).", "The isomer shift is against EuF₃, from the density at the nucleus by a straight line that is fitted to the measured shifts of 26 sites. It spreads the shifts of Eu(II) about half as widely again as they are measured. For Eu(III) it has held only in oxides and a fluoride. Beside Cl and Br, r²SCAN left that ion partly divalent, and its shift 4 mm/s too low. We haven't compared this nucleus's calculated couplings with measured ones.", "Spin–orbit coupling is left out, which can move the gradients at and beside Eu. In our tests it moved some heavy elements' by next to nothing, and Bi's in Bi₂Se₃ by over half.", "The gradients are those of the magnetic state, whose order, uneven filling of the orbitals or slight distortion can give a site a gradient or an asymmetry that the structure's symmetry forbids.", "In a metal, Eu that is really trivalent or of intermediate valence can come out too nearly divalent, with a shift that is several mm/s too low.", "The remaining notes are on the crystal's structure and ground state.", "r²SCAN puts Eu's filled 4f levels too high, which narrows the gap of a compound of divalent Eu or closes it, and its volume can be 5% too small.", "r²SCAN can choose the wrong magnetic order in a metal."], "values": {"sites": {"Eu": {"isomer_shift_mm_per_s": -9.8, "quadrupole_coupling_mm_per_s": 4.83, "Vzz_1e21_V_per_m2": 3.85, "asymmetry": 0, "Vzz_axis": "along c"}}}, "structure": {"cell": {"a": 4.275, "c": 10.918}, "sites": [["Eu", "2a", 0, 0, 0], ["Ga", "4e", 0, 0, 0.3861], ["Al", "4d", 0, 0.5, 0.25]], "relaxed_in": "r²SCAN", "starting_structure": "a calculated one from the Materials Project"}, "ground_state": {"method": "r²SCAN", "program": "dft", "energy_above_hull_meV_per_atom": 0, "magnetic_order": "ferromagnetic"}, "notes_on_the_results": {"notes": ["No hyperfine field is given, since in our tests at Eu and Gd its contact part was 3 to 8 times the whole measured field."]}, "run_times": {"this_property": ["r²SCAN single point with electric field gradients (5 atoms, 4,000 k-points, spin-polarised): 35 s on 16 vCPUs (AMD EPYC).", "r²SCAN single point with electric field gradients (5 atoms, 1,944 k-points, spin-polarised): 41 s on 4 vCPUs (AMD EPYC).", "Together these used 12 vCPU-minutes."]}}